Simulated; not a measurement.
{"formula": "Pd2VSe4", "space_group": "C2/m", "property": "orbital make-up of the electronic states", "method": {"name": "r²SCAN, with Löwdin's projections of the states", "program": "our DFT code", "known_error": "In our tests on 61 crystals, our DFT code and VASP agreed within 0.05 eV on a centre and 1 point on a share nine times in ten, but another choice of orbitals often changes a share by 10 to 60% of itself, and typically moves a centre by 0.1 eV, or by 0.3 for an early metal's d and 0.7 for a metal's p."}, "notes": ["Our DFT code projects the states on free atoms' orbitals, made orthogonal by Löwdin's method, and our own script averages over energy, so counts and shares are approximate.", "A shell's centre is the mean energy of the middle 80% of its filled states, over all its element's atoms, and its marks are the means around their 10% and 90% points. Its count includes its share of the bonds, so a formally empty shell has one too.", "Energies are from the Fermi level, and states are counted down to −12 eV, or −17 for V 3d and Se 4p. A shell may have gaps between its marks, so its centre is a mean and needn't be a level. Weight in a distant band can pull a mark far out, and the centre too.", "Densities of states are of both spins, and are converged to about 5%, except beside narrow peaks and in dips. Those at the Fermi level are averaged over about 0.1 eV, so beside a steep edge they take in its tail.", "The rest of the states lies in shells that aren't named, such as most elements' outer s, or in no orbital, as between the atoms. Most metals' empty p shells aren't projected on, so their neighbours' counts and shares take in part of that weight.", "These states are calculated without spin–orbit coupling, which would split Se 4p.", "The remaining notes are on the crystal's structure and ground state.", "A non-collinear magnetic order, of which none was calculated, may be lower.", "Without a U, r²SCAN can turn an insulating sulfide or selenide with moments into a metal, as r²SCAN did GaV₄S₈ in our tests, though most such metals had no gap in HSE06 either.", "r²SCAN can give a metal moments that are too large, or that the real one lacks, and can choose the wrong order."], "values": {"filled_shells": {"Pd 4d": {"electrons_per_atom": 8.9, "centre_eV": -3.47, "lower_mark_eV": -5.3, "upper_mark_eV": -1.5}, "V 3d": {"electrons_per_atom": 3.8, "centre_eV": -1.97, "lower_mark_eV": -5.4, "upper_mark_eV": -0.4}, "Se 4p": {"electrons_per_atom": 4.4, "centre_eV": -3.83, "lower_mark_eV": -5.9, "upper_mark_eV": -1.1}}, "states_at_the_fermi_level_per_eV_per_atom": 0.52, "mean_states_per_eV_per_atom_in_ranges_from_the_fermi_level": {"−1.5 to 0 eV": 0.59, "−0.3 to 0 eV": 0.5, "0 to 0.3 eV": 0.7, "0 to 1.5 eV": 0.57}, "shares_at_the_fermi_level_percent": {"Se 4p": 47, "Pd 4d": 27, "V 3d": 21, "the rest": 6}, "states_at_the_fermi_level_per_eV_per_atom_of_its_element": {"Pd 4d": 0.49, "V 3d": 0.76, "Se 4p": 0.42}}, "structure": {"cell": {"a": 12.704, "b": 3.752, "c": 6.518, "beta": 118.96}, "sites": [["Pd", "4i", 0.2617, 0, 0.2898], ["V", "2a", 0, 0, 0], ["Se", "4i", 0.114, 0, 0.4442], ["Se", "4i", 0.374, 0, 0.0373]], "relaxed_in": "r²SCAN", "starting_structure": "a calculated one from the Alexandria database"}, "ground_state": {"method": "r²SCAN", "program": "our DFT code", "energy_above_hull_meV_per_atom": 94, "magnetic_order": "antiferromagnetic"}, "notes_on_the_results": {"notes": ["Within 1.5 eV of the Fermi level the density of states, per eV and atom and averaged over about 0.1 eV, is highest (0.82) at +0.40 eV. Within 1.5 eV of the Fermi level it is lowest (0.080) at +1.45 eV."]}, "run_times": {"this_property": ["Our DFT code, r²SCAN single point with density of states (14 atoms, 10×10×10 k-mesh, 19×19×19 k-mesh for the density of states, spin-polarised): 4.6 min on 16 vCPUs (AMD EPYC)."]}}